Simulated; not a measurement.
{"step": "CH3CHCHC(CH3)O* → CH3CCHC(CH3)O* + H*", "face": "NiAl(110)", "about": "Part of a network of reactions for the thermal atomic layer deposition of NiAl on itself. The slab was cut from the crystal at rev-vdW-DF2's lattice (a = 2.881 Å), and is 6.2 Å thick, with its lowest 50% of atoms held and Al and Ni outermost. In rev-vdW-DF2 it had the lowest surface energy of 8 endings of 5 low-index faces that aren't polar, each in its smallest cell, at chemical potentials midway between those of the film's equilibria with its two neighbouring solids. In rev-vdW-DF2's tests of this slab with Cl, CO and an adatom, a finer k-mesh than the energies' moved an energy of adsorption by up to 0.02 eV (1.2%), a wider cell (where the site was the same) by 0.01 eV (1.1%), and more held layers by 0.04 eV (2.9%), where the percentages are of those energies' mean size.", "method": "Plane-wave PAW DFT in our DFT code. rev-vdW-DF2 made the structures and vibrations, from starts that learned potentials proposed, and r²SCAN+rVV10, optB88-vdW and RPBE are single points on those structures. optB88-vdW is close kin to rev-vdW-DF2, so their agreement shows little, and RPBE has no dispersion, so it binds large fragments too weakly. A star marks what is adsorbed. Each fragment is alone in its cell on a clean face, where a film that grows is crowded and rough. Energies are electronic, with no zero-point energy unless they say so. The slab is Al32Ni32, with its lowest 32 atoms held, in a cell of 0.94 nm² by 22.5 Å, with a dipole correction. Its k-mesh is 2×2 shifted for structures and 3×3 for energies, which are extrapolated from a Gaussian smearing of 0.2 eV. Each energy had a search for lower electronic states. rev-vdW-DF2's also tested for a magnet, and the other methods have spin only where it found one. Wavenumbers are with the slab held still, so by the reduced mass the stretch of a bond to one of its atoms is too low, by up to about half where that atom is much the lighter. Reactants and products are each at their lowest found, and apart, from runs that aren't among those timed here. Free molecules and solids were relaxed in rev-vdW-DF2 too, in cells and meshes of their own, and each method has one cutoff for them and the slab. Atoms count as bonded within 1.22 times the sum of their covalent radii plus 0.1 Å, and hollows of different stacking aren't told apart.", "search": "The learned potential PET-MAD began 18 scans and 40 guesses with the bonds half made, and refined the lowest, which it also tried at 24 other places. Another learned potential climbed from 32 copies of the lowest tops. DFT tried 4 of the lowest paths, and a lower one may exist. Moves between sites and conformers are taken to be faster than the step. One calculator jumped between all these structures, which is the likely cause of any warning on its trajectory's energy.", "known_errors": ["Against 15 barriers of small molecules on Ru, Rh, Ir and NiAl, derived from measurements (three are those of functionals that match molecular beams, one of them RPBE), the mean absolute error was 0.41 eV (46% of the mean size) in rev-vdW-DF2, 0.50 (55%) in r²SCAN+rVV10, 0.35 (39%) in optB88-vdW and 0.16 (18%) in RPBE. On average rev-vdW-DF2 put the 7 from the gas 0.56 eV (77%) too low, the 5 splittings on the surface 0.29 eV (31%) too low and the 3 recombinations 0.28 eV (22%) too high. In rev-vdW-DF2, 29 differences between them of over 0.2 eV (0.87 on average) were 58% off, and 86% had the right sign. So rev-vdW-DF2 missed our pass mark (0.2 eV and 25%, with differences under 50% off and 85% right in sign). RPBE met it. Trends between faces are barely tested. No measured case had a halogen, a precursor or a large ligand, or was on Mo or a silicide.", "A random 162 steps were searched again on PET-MAD alone, about three times as hard and from another seed. In rev-vdW-DF2 its top was over 0.1 eV lower (about 14% of a typical barrier) in 24, and that much higher in 11. Only 10 of the lower ones were converged saddles that lead to the products, and those were at most 0.5 eV lower.", "As a test of the program alone, VASP made r²SCAN+rVV10 single points on the same structures for 1099 steps of smaller fragments without spin. Its barriers differed from our DFT code's by a mean 0.004 eV (0.6% of their mean size), and by at most 0.03."], "outcome": "The top is a saddle that was converged on DFT's forces, with a negative curvature along its mode. DFT relaxations from its two sides gave the structures before and after it. Those could stop at 0.05 eV/Å, so either may be a shelf and no true minimum.", "top_above_the_reactants_eV": {"rev-vdW-DF2": 0.87, "r²SCAN+rVV10": 0.87, "optB88-vdW": 0.9, "RPBE": 0.86, "range": "0.04 eV, 5% of their mean size (0.03 eV without RPBE)"}, "top_above_the_free_molecule_eV": {"rev-vdW-DF2": -0.47, "r²SCAN+rVV10": -0.71, "optB88-vdW": -0.44, "RPBE": 1.12, "range": "1.83 eV, 267% of their mean size (0.27 eV without RPBE)", "signs": "differ, but only by RPBE's"}, "reaction_energy_eV": {"rev-vdW-DF2": 0.31, "r²SCAN+rVV10": 0.26, "optB88-vdW": 0.33, "RPBE": 0.47, "range": "0.21 eV, 61% of their mean size (0.07 eV without RPBE)", "signs": "agree"}, "rates": {"about": "By transition-state theory, at kT/h over the highest in free energy of the top and the two sides, with no tunnelling, diffusion or count of equivalent paths. Where two fragments meet, a constant is per site, and is to be multiplied by both coverages. The adsorbate's atoms vibrate harmonically on a rigid slab, with imaginary modes and those under 50 cm⁻¹ raised to that, which understates the entropy of what is loosely bound.", "°C": [200, 300, 400], "forward": {"rev-vdW-DF2_zero_point_change_to_the_top_eV": -0.16, "rev-vdW-DF2_prefactor_over_the_top_at_300_°C_per_s": "1.6e+13", "log10_rate_constant_per_s": {"rev-vdW-DF2": [5.5, 6.9, 7.9], "r²SCAN+rVV10": [5.5, 6.9, 7.9], "optB88-vdW": [5.3, 6.7, 7.8], "RPBE": [5.7, 7.1, 8.1], "range": [0.4, 0.4, 0.3], "range_without_RPBE": [0.2, 0.2, 0.1]}}, "backward": {"rev-vdW-DF2_zero_point_change_to_the_top_eV": 0.0, "rev-vdW-DF2_prefactor_over_the_top_at_300_°C_per_s": "4.4e+13", "log10_rate_constant_per_s": {"rev-vdW-DF2": [7.5, 8.7, 9.5], "r²SCAN+rVV10": [7.0, 8.2, 9.1], "optB88-vdW": [7.5, 8.6, 9.4], "RPBE": [9.4, 10.2, 10.8], "range": [2.4, 2.0, 1.7], "range_without_RPBE": [0.5, 0.5, 0.4]}}, "from_the_gas": {"about": "Of an ideal gas that is trapped at every collision, and then either leaves or takes this step, on 15 sites a nm².", "collisions_per_site_and_s_at_10_Pa": [8800.0, 8000.0, 7400.0], "log10_chance_per_collision": {"rev-vdW-DF2": [-0.3, -1.0, -1.6], "r²SCAN+rVV10": [0.0, 0.0, -0.2], "optB88-vdW": [-0.5, -1.3, -1.9], "RPBE": [-16.9, -14.9, -13.5], "range": [16.9, 14.9, 13.3], "range_without_RPBE": [0.5, 1.3, 1.7]}}}, "in_rev-vdW-DF2": {"apart": {"CH3CHCHC(CH3)O*": "C to 1 Ni (×3); O to 2 Al", "CH3CCHC(CH3)O*": "C to 1 Al and 1 Ni; C to 1 Ni (×2); O to 2 Al", "H*": "H to 1 Al and 2 Ni"}, "along_the_path": {"before": {"eV_against_the_top_on_the_structures_mesh": -0.83, "parting_C5–H6_Å": 1.13, "bonded": "C to 1 Al; C to 1 Ni (×2); O to 1 Al"}, "top": {"eV_against_the_top_on_the_structures_mesh": 0.0, "parting_C5–H6_Å": 1.92, "bonded": "C to 1 Al and 1 Ni; H to 1 Ni; C to 1 Ni; O to 1 Al"}, "after": {"eV_against_the_top_on_the_structures_mesh": -0.32, "parting_C5–H6_Å": 2.84, "bonded": "C to 1 Al and 1 Ni; H to 1 Al and 2 Ni; C to 1 Ni; O to 1 Al"}}, "at_the_top": {"bonds_to_the_slab_Å": {"C5–Al(s)": [2.02], "C5–Ni(s)": [2.06], "H6–Ni(s)": [1.48], "C7–Ni(s)": [2.15], "O14–Al(s)": [1.82]}, "own_bonds_Å": {"C1–C5": 1.52, "C5–C7": 1.49, "C7–C9": 1.41, "C9–C10": 1.5, "C9–O14": 1.33}, "bader_charge_e": -1.57, "bader_charges_e": {"C1": 0.03, "C5": -0.66, "C7": -0.14, "C9": 0.59, "C10": 0.01, "O14": -1.31}, "work_function_eV": {"clean": 4.89, "with_it": 4.29}, "d_band_centre_of_the_bonded_atoms_when_clean_eV": -1.53, "largest_move_of_a_slab_atom_Å": 0.21, "wavenumbers_cm-1": "601i 73 106 135 147 175 206 219 257 286 305 403 450 457 498 589 631 827 854 920 967 989 991 1025 1120 1166 1322 1346 1346 1392 1400 1406 1422 1443 1912 2885 2920 2946 2948 2959 2970 3035", "structure_Å": "C1 0.00 0.00 2.77; H2 0.95 0.49 2.50; H3 0.25 -0.90 3.35; H4 -0.55 0.69 3.43; C5 -0.83 -0.38 1.54; H6 -1.50 1.40 1.28; C7 -2.05 -1.15 1.91; H8 -1.84 -2.07 2.47; C9 -3.33 -0.64 2.18; C10 -4.29 -1.40 3.05; H11 -5.33 -1.28 2.71; H12 -4.24 -0.95 4.06; H13 -4.04 -2.46 3.12; O14 -3.70 0.61 1.89; Al(s) -0.08 -1.49 0.03; Ni(s) -0.98 0.94 -0.03; Ni(s) -2.81 -1.58 -0.06; Al(s) -3.57 0.99 0.11"}}, "notes": ["In RPBE the reactant lies above the free molecule at this structure, so that method's rates here mean little.", "No barrier was sought between the gas and its adsorbed state."], "run_times": ["a search for a fragment's poses with the learned potential PET-MAD (78 atoms): 542 s on 16 vCPUs (AMD EPYC).", "a search for a step's saddles with the learned potential PET-MAD (78 atoms): 857 s on 16 vCPUs (AMD EPYC).", "rev-vdW-DF2 search for a saddle and its ends in our DFT code, with the learned potential PET-MAD choosing the steps, 2 runs (78 atoms): 248 to 487 s each on 16 vCPUs (AMD EPYC).", "rev-vdW-DF2 relaxation of a slab in our DFT code (64 atoms): 23 s on 16 vCPUs (AMD EPYC).", "rev-vdW-DF2 single point on a slab in our DFT code, with a search for lower electronic states, 3 runs (64 to 78 atoms): 11 to 261 s each on 16 vCPUs (AMD EPYC).", "r²SCAN+rVV10 single point on a slab in our DFT code, with a search for lower electronic states, 2 runs (64 to 78 atoms): 71 to 133 s each on 16 vCPUs (AMD EPYC).", "optB88-vdW single point on a slab in our DFT code, with a search for lower electronic states, 2 runs (64 to 78 atoms): 18 to 39 s each on 16 vCPUs (AMD EPYC).", "RPBE single point on a slab in our DFT code, with a search for lower electronic states, 2 runs (64 to 78 atoms): 17 to 21 s each on 16 vCPUs (AMD EPYC).", "searches for saddles and their ends with a learned potential, and not DFT (78 atoms): 8 s on one shared H100.", "rev-vdW-DF2 force constants of an adsorbate by finite differences in our DFT code, 3 runs (78 atoms): 252 to 354 s each on 16 vCPUs (AMD EPYC)."]}